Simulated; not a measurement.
{"formula": "DyOF", "space_group": "R-3m", "property": "Seebeck coefficient against doping and temperature", "of": {"carriers": "electrons"}, "method": {"name": "Boltzmann equation at a constant relaxation time, on r²SCAN's bands with spin–orbit coupling", "program": "VASP 6.6.1 and BoltzTraP2 26.3.1", "known_error": "In our only tests with gaps over 1 eV in r²SCAN, on three oxides and TiCoSb, whose gaps reach 2.2 eV, it fell short of all 14 measured coefficients, typically by a third."}, "notes": ["The bands are VASP's, with its own PAW files, since our DFT code can't give spin–orbit coupling with the PAW files that we made to hold 4f in the core. So their gap without the coupling can differ from the ground state's.", "BoltzTraP2 interpolated the bands from 113 k-points that symmetry leaves distinct, and misses further points near the edges by about 1 meV.", "Each mass is that of one parabolic band with as many electrons and the same conductivity or Seebeck coefficient.", "While one sign of carrier conducts, the coefficient depends on how the relaxation time changes with energy, and not on its length. The second set of values has scattering in proportion to the density of states, which in doped crystals missed measurements by more, nearly always falling short, and sometimes had the wrong sign.", "The highest power factor is sought among the dopings of 10¹⁷ to 10²¹ per cm³ that give the coefficient the carriers' own sign, and leave the Fermi level within 0.5 eV of the gap.", "Doping only moves the Fermi level in the static crystal's bands, which is crude at 10²¹ per cm³. Phonon drag and polarons are left out, and whether the crystal can be so doped or so heated isn't calculated.", "The remaining notes are on the crystal's structure and ground state.", "Dy is calculated as trivalent, with its 4f electrons held in the core, so their moment and levels are left out. Its PAW file is pslibrary's, regenerated with an added f projector that was set by agreement with VASP.", "The gap in r²SCAN is usually too narrow, but the 4f levels that are left out, above all Pr's and Tb's, can really lie inside a wide gap, and make the real one narrower still."], "caution": "Some of these results are doubtful; see the notes after them.", "values": {"net_doping_per_cm3": [1e+18, 1e+19, 1e+20, 1e+21], "seebeck_coefficient_microvolt_per_K": {"300 K": [-661, -463, -264, -78], "600 K": [-720, -522, -324, -129], "900 K": [-754, -556, -358, -161]}, "seebeck_coefficient_with_scattering_by_density_of_states_microvolt_per_K": {"300 K": [-655, -457, -259, -73], "600 K": [-712, -513, -315, -118], "900 K": [-741, -543, -344, -145]}, "seebeck_coefficient_by_axis_microvolt_per_K": {"a": {"300 K": [-661, -463, -264, -78], "600 K": [-720, -522, -324, -128], "900 K": [-754, -556, -357, -160]}, "c": {"300 K": [-674, -476, -279, -100], "600 K": [-758, -560, -363, -177], "900 K": [-831, -633, -436, -248]}}, "conductivity_over_relaxation_time_1e18_per_ohm_m_s": {"300 K": [0.021, 0.21, 2.1, 20], "600 K": [0.021, 0.2, 2.0, 20], "900 K": [0.019, 0.19, 1.9, 19]}, "conductivity_over_relaxation_time_by_axis_1e18_per_ohm_m_s": {"a": {"300 K": [0.032, 0.32, 3.2, 31], "600 K": [0.031, 0.31, 3.0, 29], "900 K": [0.029, 0.29, 2.9, 28]}, "c": {"300 K": [0.00024, 0.0024, 0.024, 0.27], "600 K": [0.00028, 0.0028, 0.028, 0.31], "900 K": [0.00034, 0.0034, 0.034, 0.39]}}, "fermi_level_above_the_conduction_band_bottom_eV": {"300 K": [-0.15, -0.09, -0.02, 0.08], "600 K": [-0.33, -0.21, -0.09, 0.07], "900 K": [-0.53, -0.35, -0.17, 0.05]}, "conductivity_mass_in_electron_masses": {"300 K": [1.3, 1.3, 1.3, 1.4], "600 K": [1.4, 1.4, 1.4, 1.4], "900 K": [1.5, 1.5, 1.5, 1.5]}, "seebeck_mass_in_electron_masses": {"300 K": [3.7, 3.7, 3.6, 2.7], "600 K": [2.9, 2.9, 2.9, 2.5], "900 K": [2.5, 2.5, 2.5, 2.2]}, "highest_power_factor_over_relaxation_time_1e10_W_per_m_K2_s": {"300 K": 19, "600 K": 35, "900 K": 48}, "doping_at_that_power_factor_per_cm3": {"300 K": 3e+20, "600 K": 6e+20, "900 K": 8e+20}, "seebeck_coefficient_at_that_power_factor_microvolt_per_K": {"300 K": -170, "600 K": -173, "900 K": -177}, "gap_of_these_bands_eV": 5.53}, "structure": {"cell": {"a": 3.789, "c": 18.845}, "sites": [["Dy", "6c", 0, 0, 0.2417], ["O", "6c", 0, 0, 0.1213], ["F", "6c", 0, 0, 0.3696]], "relaxed_in": "r²SCAN", "starting_structure": "a calculated one from the Materials Project"}, "ground_state": {"method": "r²SCAN", "program": "our DFT code", "energy_above_hull_meV_per_atom": 0, "magnetic_order_without_4f_moments": "none"}, "notes_on_the_results": {"notes": ["The bands have a gap of 5.53 eV, against a gap of 5.55 eV without spin–orbit coupling. The 4f electrons of Dy are held in the core. That leaves out their moments, which would scatter the carriers, and their levels, which may lie in the gap and trap them.", "Within 0.3 eV of their bottom, the conduction bands have minima at a point near k = (0.33, 0.34, 0.13) (2 valleys). Here k is in the reciprocal axes of the conventional cell. Valleys with a barrier of under 15 meV between them count as one.", "The values without an axis are for grains of all orientations side by side. It can conduct under 5% as well along c as it does at best, so the coefficient there is of little use."]}, "run_times": {"this_property": ["VASP, r²SCAN single point, 2 runs (6 atoms): 29 s (64 k-points, light settings) and 63 s (256 k-points) on 4 vCPUs (AMD EPYC).", "VASP, r²SCAN single point with band energies (6 atoms, 108 k-points, bands at 110 k-points): 1.9 min on 4 vCPUs (AMD EPYC).", "VASP, r²SCAN+SOC single point with band energies, 2 runs (6 atoms, 108 k-points): 8.0 min (bands at 58 k-points) and 9.8 min (bands at 79 k-points) on 4 vCPUs (AMD EPYC).", "BoltzTraP2, band interpolation and Boltzmann transport (6 atoms, 4 bands, 113 irreducible k-points): 5 s on 4 vCPUs (Intel Xeon).", "BoltzTraP2, band interpolation and search for valleys (6 atoms, 4 bands, 113 irreducible k-points): 3 s on 4 vCPUs (AMD EPYC).", "Together these used 85 vCPU-minutes."]}}